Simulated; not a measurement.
{"formula": "SnICl", "space_group": "Pnma", "property": "Seebeck coefficient against doping and temperature", "of": {"carriers": "holes"}, "method": {"name": "Boltzmann equation at a constant relaxation time, on HSE06's bands with spin–orbit coupling, as our own script fitted them to its levels and r²SCAN's", "program": "The DFT code and BoltzTraP2 26.3.1", "known_error": "In our only tests with gaps over 1 eV in r²SCAN, on three oxides and TiCoSb, whose gaps reach 2.2 eV, it fell short of all 14 measured coefficients, typically by a third. Our checks add no k-points between the lines that a note describes, so a value can occasionally be off by several times what they show, above all where many bands cross near an edge, as in a supercell."}, "notes": ["Each mass is that of one parabolic band with as many holes and the same conductivity or Seebeck coefficient.", "The values without an axis are for grains of all orientations side by side.", "While one sign of carrier conducts, the coefficient depends on how the relaxation time changes with energy, and not on its length. The second set of values has scattering in proportion to the density of states, which in doped crystals missed measurements by more, nearly always falling short, and sometimes had the wrong sign.", "The highest power factor is sought among the dopings of 10¹⁷ to 10²¹ per cm³ that give the coefficient the carriers' own sign, and leave the Fermi level within 0.5 eV of the gap.", "Doping only moves the Fermi level in the static crystal's bands, which is crude at 10²¹ per cm³. Phonon drag and polarons are left out, and whether the crystal can be so doped or so heated isn't calculated.", "The remaining notes are on the crystal's structure and ground state.", "The gap of a halide in r²SCAN+rVV10 is typically 25 to 35% too narrow, by our tests.", "With spin–orbit coupling a gap in r²SCAN+rVV10 is usually too narrow, so it needn't be nearer the real one than the gap without."], "values": {"net_doping_per_cm3": [1e+18, 1e+19, 1e+20, 1e+21], "seebeck_coefficient_microvolt_per_K": {"300 K": [665, 467, 271, 97], "600 K": [739, 540, 343, 150], "900 K": [774, 575, 377, 180]}, "seebeck_coefficient_with_scattering_by_density_of_states_microvolt_per_K": {"300 K": [635, 437, 240, 69], "600 K": [705, 506, 309, 120], "900 K": [745, 547, 349, 156]}, "seebeck_coefficient_by_axis_microvolt_per_K": {"a": {"300 K": [686, 488, 293, 120], "600 K": [771, 573, 375, 182], "900 K": [808, 609, 411, 213]}, "b": {"300 K": [653, 455, 259, 85], "600 K": [724, 525, 328, 136], "900 K": [759, 560, 362, 166]}, "c": {"300 K": [710, 512, 314, 117], "600 K": [762, 563, 364, 160], "900 K": [782, 583, 384, 180]}}, "conductivity_over_relaxation_time_1e18_per_ohm_m_s": {"300 K": [0.019, 0.19, 1.9, 18], "600 K": [0.017, 0.17, 1.7, 16], "900 K": [0.015, 0.15, 1.5, 14]}, "conductivity_over_relaxation_time_by_axis_1e18_per_ohm_m_s": {"a": {"300 K": [0.0086, 0.086, 0.87, 10], "600 K": [0.0098, 0.098, 0.99, 10], "900 K": [0.01, 0.1, 1.0, 10]}, "b": {"300 K": [0.041, 0.41, 4.0, 34], "600 K": [0.034, 0.34, 3.3, 29], "900 K": [0.027, 0.27, 2.7, 24]}, "c": {"300 K": [0.0068, 0.068, 0.71, 9.5], "600 K": [0.0083, 0.083, 0.84, 8.7], "900 K": [0.0078, 0.078, 0.78, 7.6]}}, "fermi_level_below_the_valence_band_top_eV": {"300 K": [-0.14, -0.08, -0.02, 0.08], "600 K": [-0.33, -0.21, -0.09, 0.06], "900 K": [-0.54, -0.36, -0.18, 0.02]}, "conductivity_mass_in_electron_masses": {"300 K": [1.5, 1.5, 1.5, 1.6], "600 K": [1.6, 1.6, 1.6, 1.8], "900 K": [1.9, 1.9, 1.9, 2.0]}, "seebeck_mass_in_electron_masses": {"300 K": [3.8, 3.8, 3.7, 3.5], "600 K": [3.3, 3.3, 3.3, 3.1], "900 K": [2.9, 2.9, 2.9, 2.7]}, "highest_power_factor_over_relaxation_time_1e10_W_per_m_K2_s": {"300 K": 19, "600 K": 37, "900 K": 45}, "doping_at_that_power_factor_per_cm3": {"300 K": 5e+20, "600 K": 8e+20, "900 K": 1e+21}, "seebeck_coefficient_at_that_power_factor_microvolt_per_K": {"300 K": 147, "600 K": 172, "900 K": 183}, "gap_of_these_bands_eV": 2.96}, "structure": {"cell": {"a": 8.525, "b": 4.384, "c": 10.139}, "sites": [["Sn", "4c", 0.1422, 0.25, 0.1489], ["I", "4c", 0.4901, 0.25, 0.83], ["Cl", "4c", 0.357, 0.25, 0.4466]], "relaxed_in": "r²SCAN+rVV10", "starting_structure": "a calculated one from the Materials Project"}, "ground_state": {"method": "r²SCAN+rVV10", "program": "dft", "energy_above_hull_meV_per_atom": 0, "magnetic_order": "none"}, "notes_on_the_results": {"notes": ["The bands are r²SCAN's, corrected by a fit to HSE06's own levels at 38 k-points. Near the edges the fit misses a point that is left out of it by about 2 meV, on average.", "The bands have a gap of 2.96 eV, against a gap of 2.60 eV in r²SCAN with spin–orbit coupling.", "Within 0.3 eV of their top, the valence bands have maxima at Γ (one valley), at the zone-boundary point k = (0, 0.5, 0.5) (one valley, shared by 2 bands, 0.05 eV lower) and at a point near k = (0.5, 0.15, 0) (2 valleys, 0.08 eV lower). Here k is in the reciprocal axes of the conventional cell. Valleys with a barrier of under 15 meV between them count as one. Where two bands cross, the interpolation can make the crossing look like a valley.", "The sums count the calculated bands' states within 1.2 eV of the band edges, with BoltzTraP2's limit on the Fermi function's argument (fd._FD_XMAX) set to 60. For the second set, our script finds the mean squared velocity at each energy in bins of 0.005 meV, on up to eight randomly shifted k-meshes.", "BoltzTraP2 interpolated the bands from 637 k-points that symmetry leaves distinct, and misses further points near the edges by about 1 meV. The crystal's lattice planes lie up to 10.1 Å apart, so each k-point near a band edge was put on a line of 12 across the zone, at right angles to those planes. As a check, the sums were repeated with lines of half as many, and with a Fourier series that is smoother from one line to the next, each time with other random shifts. That changes the given tables of Seebeck coefficients and conductivities by 2% or less, with a coefficient's size taken as at least 86 μV/K and at most 500."]}, "run_times": {"this_property": ["r²SCAN single point, 2 runs (12 atoms): 13 s (36 k-points) and 20 s (108 k-points) on 4 vCPUs (AMD EPYC).", "r²SCAN single point with band energies (12 atoms, 36 k-points, bands at 56 k-points): 8 s on 16 vCPUs (AMD EPYC).", "r²SCAN single point with band energies, 4 runs (12 atoms, 36 k-points): from 16 s (bands at 10 k-points) to 21 s (bands at 33 k-points) on 4 vCPUs (AMD EPYC), summing to 74 s.", "r²SCAN+SOC single point with band energies, 7 runs (12 atoms, 36 k-points): from 11 s (bands at 8 k-points) to 41 s (bands at 68 k-points) on 16 vCPUs, summing to 3.4 min.", "Gaussian-process model of a hybrid's correction to the bands, 3 runs: 2 to 3 s each on 4 vCPUs (AMD EPYC), summing to 7 s.", "HSE06+SOC single point with band energies, 3 runs (12 atoms, 12 k-points, light settings): from 64 s (bands at 9 k-points) to 1.8 min (bands at 12 k-points) on 32 vCPUs (AMD EPYC), summing to 4.0 min.", "r²SCAN+SOC single point with band energies, 4 runs (12 atoms, 36 k-points): from 66 s (bands at 85 k-points) to 2.3 min (bands at 84 k-points) on 16 vCPUs (Intel Xeon), summing to 6.2 min.", "BoltzTraP2, band interpolation and Boltzmann transport, 3 runs (12 atoms, 14 bands): from 9 s (495 irreducible k-points) to 15 s (637 irreducible k-points) on 4 vCPUs (AMD EPYC), summing to 37 s.", "BoltzTraP2, band interpolation and search for valleys (12 atoms, 14 bands, 305 irreducible k-points): 3 s on 4 vCPUs (AMD EPYC).", "Together these used 4.9 vCPU-hours."]}}